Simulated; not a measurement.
{"formula": "SmNiO3", "space_group": "Pnma", "property": "relaxed structure and formation energy", "method": {"name": "r²SCAN+U (U = 2.4 eV on Ni)", "program": "our DFT code", "known_error": "On oxides and halides with a U in our tests, it missed measured formation enthalpies by 0.03 eV per atom and volumes by 1% on average. Its competing phases and elements may have used any of our builds. Put on one zero, their energies agreed within 0.13 meV per atom in nine of ten, but about one magnetic run in fifty ended in another state."}, "notes": ["The hull is built from a list of measured and predicted phases of these elements, in the same method. Most of those were relaxed by a learned potential and then loosely by DFT, which in a few left the potential's cell as it was.", "The energies of the metals with a U, and of O₂, F₂ and Cl₂, each have a shift that is fitted to measured formation enthalpies.", "A label such as O1 counts that element's sites, in the structure's order.", "Sm is calculated as trivalent, with its 4f electrons held in the core, so their moment and levels are left out. Its PAW file is pslibrary's, regenerated with an added f projector that was set by agreement with VASP.", "In our tests on oxides of divalent Mn or Ni, the gap in r²SCAN with a U was mostly too narrow, by up to 1.8 eV.", "r²SCAN+U can choose the wrong magnetic order, or give one to a crystal that really has none."], "caution": "Some of these results are doubtful; see the notes after them.", "values": {"formation_energy_eV_per_atom": -2.476, "energy_above_hull_meV_per_atom": 0, "band_gap_eV": 0.21, "gap_is_direct": false, "least_direct_gap_eV": 0.46, "density_g_per_cm3": 7.8, "volume_Å3_per_atom": 10.95, "magnetic_order_without_4f_moments": "ferromagnetic", "kind_of_order_is_decided_in_this_method": true, "net_moment_without_4f_moments_μB_per_formula_unit": 1.0, "dimensions_of_bonding": 3, "is_polar": false, "nearest_neighbours_Å": {"Ni–O": 1.94, "Sm–O": 2.32}, "neighbours": {"Sm": "8 O at 2.32 to 2.64 Å [1 more O at 3.05 Å]", "Ni": "6 O (2 at 1.94, 2 at 1.96 and 2 at 1.97 Å) [NiO₆ octahedron]", "O1": "2 Ni at 1.94 Å (153° apart) and 2 Sm at 2.32 and 2.38 Å", "O2": "2 Ni at 1.96 and 1.97 Å (152° apart) and 3 Sm (1 at 2.36, 1 at 2.51 and 1 at 2.64 Å)"}, "shortest_distances_of_other_pairs_Å": {"Sm–Ni": 3.07, "Sm–Sm": 3.71, "Ni–Ni": 3.78}, "lowest_mixture_of_other_formulas": [{"formula": "Sm2O2(O2)", "space_group": "C2/m", "share_of_atoms": 0.6, "formation_energy_eV_per_atom": -3.249, "structure_is_by_analogy": true}, {"formula": "NiO", "space_group": "Fm-3m", "share_of_atoms": 0.4, "formation_energy_eV_per_atom": -1.234, "structure_is_from": "the Materials Project"}], "energy_above_that_mixture_meV_per_atom": -33}, "measured": ["Measured at an unlisted temperature: a = 5.437 Å, b = 7.567 Å and c = 5.328 Å (Lacorre et al., Journal of Solid State Chemistry, 1991; COD 1000304). The relaxed volume is 0.1% smaller. In the measured cell, the relaxed fractional coordinates put every atom within 0.07 Å of its measured place.", "Measured: volume 10.96 Å³/atom (diffraction)."], "structure": {"cell": {"a": 5.463, "b": 7.556, "c": 5.305}, "sites": [["Sm", "4c", 0.057, 0.25, 0.4867], ["Ni", "4a", 0, 0, 0], ["O", "4c", 0.4823, 0.25, 0.5831], ["O", "8d", 0.207, 0.544, 0.706]], "relaxed_in": "r²SCAN+U (U = 2.4 eV on Ni)", "before_relaxation": {"source": "a measured one from the Crystallography Open Database", "space_group": "Pnma", "cell": {"a": 5.437, "b": 7.567, "c": 5.328}, "sites": [["Sm", "4c", 0.0514, 0.25, 0.4894], ["Ni", "4a", 0, 0, 0], ["O", "4c", 0.4813, 0.25, 0.5951], ["O", "8d", 0.211, 0.5426, 0.7119]]}}, "notes_on_the_results": {"notes": ["A learned potential took the first steps in at least one of the crystal's relaxations, and DFT finished the one that gave this structure. The crystal may be unstable against a distortion of lower symmetry.", "Through its 8 O, Sm shares faces with 2 Ni, edges with 4 Sm and 4 Ni, and corners with 6 Sm and 2 Ni. Through its 6 O, Ni shares faces with 2 Sm, edges with 4 Sm, and corners with 2 Sm and 6 Ni (Ni–O–Ni 152 to 153°).", "The formation energy is relative to rhombohedral Sm (with weak antiferromagnetic 5d moments in r²SCAN+U; another order or stacking of that metal may lie slightly lower), Ni's fitted energy and O₂'s fitted energy.", "Another structure of this formula, one built by analogy with a form of PrNiO₃, in space group R-3c, lies 17 meV per atom above the crystal.", "The relaxed crystal is itself among the listed phases, one from the Materials Project, and the Materials Project or the COD lists a sample in its space group.", "Formation energies here have false steps from one lanthanide to the next. In our tests against measurement, and relative to La₂O₃, the sesquioxides in plain r²SCAN are bound too weakly by 0.4 eV for each Pr, 0.25 for Nd and 0.1 for Sm, and too strongly for Tb to Tm. The steps are smaller in alloys. The energy above the hull mostly cancels these steps. These calculations overstate the lanthanides' contraction. In our r²SCAN tests against measured cells, insulators' volumes were typically 2% too large with Pr or Nd and 1 to 2% too small with Dy to Tm, against 0.5% too large with Y, La or Lu. Sm's empty 4f level may really lie below the conduction band, and narrow the gap.", "The gap depends on the magnetic order: on the k-points of the final runs in r²SCAN+U, an order with opposed spins at +19.9 meV per Ni has a gap about 0.4 eV wider than the given order's.", "A distortion to a lower symmetry shifts atoms by up to 0.04 Å, which is averaged out in the structure that is given. Before that averaging, half of Ni has 6 O (2 at 1.98, 2 at 2.00 and 2 at 2.01 Å) and half has 6 O (2 at 1.90, 2 at 1.91 and 2 at 1.92 Å). Without that distortion it may have no gap.", "Occupations of the d shells' natural orbitals, out of 1 for each spin, with U = 2.4 eV on Ni: half of Ni, majority 1.00 × 3, 0.93, 0.92 and minority 0.99 × 3, 0.20, 0.19; half of Ni, majority 1.00 × 3, 0.74, 0.73 and minority 1.00 × 3, 0.35, 0.33.", "The electrons with a U may settle in several states, and this is the lowest that a search found in this cell.", "The band gap is indirect, from the zone-boundary point k = (0, 0.5, 0.5) to a point near k = (0.35, 0.03, 0.35). Both edges of the gap belong to the majority spin. The least direct gap within one spin lies at the zone-boundary point k = (0.5, 0.5, 0). Here k is in the reciprocal axes of the conventional cell.", "The search for the ground state also went on from the structure and moments of another calculation of this crystal, which had ended lower than its usual starts, and whose times aren't counted here. That calculation began from its own structure, in space group P2_1/c, which may have been a measured one."]}, "run_times": {"relaxation_and_ground_state": ["The learned potential PET-OMat, first guess at the structure, which DFT may not use (20 atoms): 9 s on 4 vCPUs (AMD EPYC).", "Our DFT code, r²SCAN+U single point, 19 runs (20 atoms): from 14 s (24 k-points, spin-polarised, light settings) to 66 s (54 k-points, spin-polarised) on 4 vCPUs (AMD EPYC), summing to 7.8 min.", "Our DFT code, r²SCAN+U single point, 63 runs: from 4 s (20 atoms, 24 k-points, spin-polarised, light settings) to 4.8 min (80 atoms, 120 k-points, spin-polarised) on 16 vCPUs, summing to 49 min.", "Our DFT code, r²SCAN+U search for the lowest filling of the orbitals, 3 runs (20 atoms, 18 k-points, spin-polarised, light settings): 19 to 24 s each on 4 vCPUs (AMD EPYC), summing to 64 s.", "Our DFT code, r²SCAN+U search for the lowest filling of the orbitals, 2 runs (20 atoms, 12 k-points, spin-polarised, light settings): 8 to 17 s each on 16 vCPUs (Intel Xeon).", "Our DFT code, r²SCAN+U relaxation, 16 runs (spin-polarised): from 22 s (20 atoms, 192 k-points, 2 steps) to 15 min (80 atoms, 24 k-points, 8 steps) on 16 vCPUs, summing to 51 min.", "Our DFT code, r²SCAN+U single point, 5 runs (spin-polarised, light settings): from 40 s to 1.9 min (both of those: 40 atoms, 48 k-points) on 16 vCPUs (Intel Xeon), summing to 5.0 min.", "Our DFT code, r²SCAN+U single point with band energies, 3 runs (20 atoms, 200 k-points, spin-polarised): from 29 s (bands at 25 k-points) to 37 s (bands at 183 k-points) on 16 vCPUs (Intel Xeon), summing to 97 s.", "Together these used 29 vCPU-hours."]}}